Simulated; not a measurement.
{"series": "NH2NH* → NHNH* + H* on Rh(111)", "what_changes": "the layer that covers the face", "about": "These values are gathered from the members' own records, and the series may have further members that aren't given here. A pair of members is compared in the methods that have both. The methods disagree on it if two put it in opposite orders, each by more than any stated margin, and it's otherwise too close to tell if one is within that margin. Signs are counted likewise. A percentage is null where the mean size is within the margin. Agreement between methods doesn't show that they're right.", "quantities": [{"quantity": "the top above the reactants, in eV", "methods_and_checks": ["Plane-wave PAW DFT. rev-vdW-DF2 made the structures and vibrations, from starts that learned potentials proposed, and r²SCAN+rVV10, optB88-vdW and RPBE are single points on those structures. optB88-vdW is close kin to rev-vdW-DF2, so their agreement shows little. RPBE has no dispersion, so it binds large fragments too weakly, to the slab and to each other. A star marks what is adsorbed. Energies are electronic, with no zero-point energy unless they say so. PET-MAD ran with D3 dispersion. A covered cell keeps its whole layer, and no barrier to getting through that is counted. Against 15 barriers of small molecules on Ru, Rh, Ir and NiAl, derived from measurements (three are those of functionals that match molecular beams, one of them RPBE), the mean absolute error was 0.41 eV (46% of the mean size) in rev-vdW-DF2, 0.50 (55%) in r²SCAN+rVV10, 0.35 (39%) in optB88-vdW and 0.16 (18%) in RPBE. On average rev-vdW-DF2 put the 7 from the gas 0.56 eV (77%) too low, the 5 splittings on the surface 0.29 eV (31%) too low and the 3 recombinations 0.28 eV (22%) too high. In rev-vdW-DF2, 29 differences between them of over 0.2 eV (0.87 on average) were 58% off, and 86% had the right sign. So rev-vdW-DF2 missed our pass mark (0.2 eV and 25%, with differences under 50% off and 85% right in sign). RPBE met it. Trends between faces are barely tested. No measured case had a halogen, a precursor or a large ligand, or was on Mo or a silicide. That check is of clean faces. Among spectators only two values were checked, water's binding among O on Ru and CO's barrier to burning among O on Rh (with 0.44 of a layer, against the measured 0.5), and the mean absolute error was 0.18 eV (20% of the mean size) in rev-vdW-DF2, 0.33 (37%) in r²SCAN+rVV10, 0.18 (21%) in optB88-vdW and 0.27 (30%) in RPBE. These are too few for a pass."], "members": [{"member": "none", "rev-vdW-DF2": 1.06, "r²SCAN+rVV10": 1.15, "optB88-vdW": 1.1, "RPBE": 1.11}, {"member": "F*, 12 in the cell, or 11.9 a nm²", "note": "Its own record lists doubts.", "rev-vdW-DF2": 2.83, "r²SCAN+rVV10": 2.79, "optB88-vdW": 2.93, "RPBE": 3.26}], "agreement": {"margin": 0.05, "all methods but RPBE": {"on_each_member's_sign": {"agree": 2, "disagree": 0}, "on_each_pair's_order": {"agree": 1, "disagree": 0}}, "all methods": {"on_each_member's_sign": {"agree": 2, "disagree": 0}, "on_each_pair's_order": {"agree": 1, "disagree": 0}}, "r²SCAN+rVV10 against rev-vdW-DF2": {"on_each_member's_sign": {"agree": 2, "disagree": 0}, "on_each_pair's_order": {"agree": 1, "disagree": 0}, "mean_difference": 0.025, "mean_absolute_difference_as_percent_of_the_mean_size": 3.3, "mean_absolute_difference_in_changes_between_members_as_percent_of_their_mean_size": 7.3}, "optB88-vdW against rev-vdW-DF2": {"on_each_member's_sign": {"agree": 2, "disagree": 0}, "on_each_pair's_order": {"agree": 1, "disagree": 0}, "mean_difference": 0.07, "mean_absolute_difference_as_percent_of_the_mean_size": 3.6, "mean_absolute_difference_in_changes_between_members_as_percent_of_their_mean_size": 3.4}, "RPBE against rev-vdW-DF2": {"on_each_member's_sign": {"agree": 2, "disagree": 0}, "on_each_pair's_order": {"agree": 1, "disagree": 0}, "mean_difference": 0.24, "mean_absolute_difference_as_percent_of_the_mean_size": 12.3, "mean_absolute_difference_in_changes_between_members_as_percent_of_their_mean_size": 21.5}}}]}